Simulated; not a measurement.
{"formula": "K2UOS3", "space_group": "Immm", "property": "Bader charges", "method": {"name": "r²SCAN+rVV10, with Bader's analysis of the density", "program": "our DFT code", "known_error": "In our tests on over 100 crystals, our DFT code's and VASP's mean charges of an element differed by 0.01 e in the median, and by about 0.3 e at most, in perchlorates, where our DFT code's match a calculation with all the electrons."}, "notes": ["A Bader charge is not an oxidation state: in a salt it's usually smaller, and in an alloy it also counts how the atoms share the space.", "Our own script averages the atoms' charges, and gives any maximum of the density on a bond between two like atoms of a non-metal or metalloid to those atoms.", "The values leave out spin–orbit coupling.", "The remaining notes are on the crystal's structure and ground state.", "With spin–orbit coupling a gap in r²SCAN+rVV10 is usually too narrow, so it needn't be nearer the real one than the gap without."], "caution": "The crystal's structure or ground state is in some doubt; see the notes after the results.", "structure": {"cell": {"a": 4.155, "b": 5.216, "c": 16.35}, "sites": [["K", "4i", 0, 0, 0.3464], ["U", "2a", 0, 0, 0], ["O", "2b", 0, 0.5, 0.5], ["S", "2d", 0.5, 0, 0.5], ["S", "4i", 0, 0, 0.1517]], "relaxed_in": "r²SCAN+rVV10", "starting_structure": "a calculated one from the Alexandria database"}, "values": {"mean_charges_e": {"K": 0.83, "U": 2.45, "O": -1.08, "S": -1.01}, "mean_basin_volumes_Å3": {"K": 21.4, "U": 16.3, "O": 14.9, "S": 34.4}}, "ground_state": {"method": "r²SCAN+rVV10", "program": "our DFT code", "energy_above_hull_meV_per_atom": 51, "magnetic_order": "none"}, "notes_on_the_results": {"notes": ["The remaining notes are on the crystal's structure and ground state.", "At its size, the gap in r²SCAN+rVV10 is typically 20 to 40% too narrow, by our tests, and can be under half the real one."]}, "run_times": {"this_property": ["Our DFT code, r²SCAN+rVV10 single point with Bader charges (7 atoms, 240 k-points): 30 s on 4 vCPUs (AMD EPYC)."]}}